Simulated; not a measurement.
{"formula": "ZnSb2O6", "space_group": "P-31m", "property": "elastic stiffness", "method": {"name": "r²SCAN, from the stresses under strains of about 1% with the atoms relaxed, at 0 K", "program": "dft", "known_error": "In our tests of r²SCAN on semiconductors and insulators without moments, the bulk modulus was typically 6% from the measured one (167 crystals), and the shear modulus 4%, mostly too high (57)."}, "notes": ["The constants are the independent ones, in Voigt's notation, with x along a and y in the plane of a and b.", "The first three moduli are a polycrystal's, as Hill's means of Reuss's and Voigt's bounds, and they give the sound speeds and the Debye temperature. The hydrostatic bulk modulus is a single crystal's, in the limit of zero pressure. The minimum conductivity is Cahill's estimate of what vibrations alone would carry in the same solid fully disordered, at high temperature, and isn't the crystal's.", "An elastically stable crystal can still have unstable vibrations.", "The values leave out spin–orbit coupling.", "The remaining notes are on the crystal's structure and ground state.", "The gap of an oxide of Zn, Cd, In or tetravalent Sn in r²SCAN is often half the real one."], "caution": "The crystal's structure or ground state is in some doubt; see the notes after the results.", "values": {"bulk_modulus_GPa": 143, "shear_modulus_GPa": 58.4, "young_modulus_GPa": 154, "poisson_ratio": 0.32, "elastically_stable": true, "elastic_constants_GPa": {"C11": 307, "C12": 152, "C13": 74.8, "C33": 168, "C44": 42.4, "C15": -18.5}, "density_g_per_cm3": 6.42, "hydrostatic_bulk_modulus_GPa": 133, "bulk_modulus_bounds_GPa": [133, 154], "shear_modulus_bounds_GPa": [52.4, 64.5], "universal_anisotropy_index": 1.3, "bulk_over_shear_modulus": 2.45, "young_moduli_along_x_y_z_GPa": [205, 205, 144], "linear_compressibilities_along_x_y_z_per_TPa": [1.42, 1.42, 4.69], "longitudinal_sound_speed_km_per_s": 5.87, "transverse_sound_speed_km_per_s": 3.02, "mean_sound_speed_km_per_s": 3.38, "debye_temperature_K": 444, "minimum_lattice_thermal_conductivity_W_per_m_K": 1.3}, "measured": ["Measured on ZnSb2O6 (tetragonal trirutile, P42/mnm): Debye temperature 539 K (ceramic, calorimetric, heat capacity).", "Measured on ZnSb2O6 (tetragonal, C4 type, P42/mnm): density 6.75 g/cm³.", "Measured on ZnSb2O6 (ordonezite, P42/mnm): density 6.64 g/cm³."], "structure": {"cell": {"a": 5.186, "c": 4.493}, "sites": [["Zn", "1a", 0, 0, 0], ["Sb", "2d", "1/3", "2/3", 0.5], ["O", "6k", 0.3514, 0, 0.2632]], "relaxed_in": "r²SCAN", "starting_structure": "a calculated one from the Open Quantum Materials Database"}, "ground_state": {"method": "r²SCAN", "program": "dft", "energy_above_hull_meV_per_atom": 79, "magnetic_order": "none"}, "notes_on_the_results": {"notes": ["The remaining notes are on the crystal's structure and ground state.", "The crystal lies 79 meV per atom above another structure of this formula, a measured one (COD 9004697) in space group P4_2/mnm."]}, "run_times": {"this_property": ["r²SCAN relaxation in a fixed cell for the elastic constants, 4 runs (9 atoms, 252 k-points): from 8 s to 14 s (both of those: 4 steps) on 16 vCPUs (Intel Xeon), summing to 42 s.", "r²SCAN relaxation in a fixed cell for the elastic constants (9 atoms, 252 k-points, 1 step): 12 s on 4 vCPUs (Intel Xeon).", "Together these used 12 vCPU-minutes."]}}